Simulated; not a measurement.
{"formula": "Ca4PdZn3", "space_group": "Pmm2", "property": "plasma frequency and Fermi velocity", "method": {"name": "r²SCAN", "program": "The DFT code and BoltzTraP2 26.3.1", "known_error": "In our tests on 28 metals, its plasma frequencies missed the measured ones by 13% in the median and were mostly too high, most of all in the magnets Fe and FeSn, at 1.7 and 2.6 times the measured."}, "notes": ["BoltzTraP2 interpolated the bands from 448 irreducible k-points. The sums over the Fermi surface are at 300 K, without spin–orbit coupling. The plasma frequency is Drude's, unscreened. All electrons are taken to have one mean free path λ, which isn't calculated. Correlations that make electrons heavier are left out."], "structure": {"cell": {"a": 4.177, "b": 4.375, "c": 11.137}, "sites": [["Ca", "1a", 0, 0, 0], ["Ca", "1b", 0, 0.5, 0.2988], ["Ca", "1c", 0.5, 0, 0.5171], ["Ca", "1d", 0.5, 0.5, 0.7939], ["Pd", "1a", 0, 0, 0.715], ["Zn", "1b", 0, 0.5, 0.5922], ["Zn", "1c", 0.5, 0, 0.2144], ["Zn", "1d", 0.5, 0.5, 0.0892]], "relaxed_in": "r²SCAN", "starting_structure": "a calculated one from the Alexandria database"}, "values": {"plasma_frequency_eV": 3.94, "rms_fermi_velocity_1e5_m_per_s": 4.76, "resistivity_times_mean_free_path_1e-16_ohm_m2": 16.8, "lowest_plasma_frequency_eV": 3.07, "highest_plasma_frequency_eV": 4.66, "resistivity_times_mean_free_path_along_best_axis_1e-16_ohm_m2": 12.4, "resistivity_times_mean_free_path_along_worst_axis_1e-16_ohm_m2": 26.0}, "ground_state": {"method": "r²SCAN", "program": "dft", "energy_above_hull_meV_per_atom": 6, "magnetic_order": "none"}, "notes_on_the_results": {"notes": ["The plasma frequency is 4.66 eV along b, 3.94 along a and 3.07 along c, with a root mean square of 3.94. On their own k-mesh, these sums have 0.67 states per eV and atom at the Fermi level.", "The resistivity times λ is 12.4 × 10⁻¹⁶ Ω m² along b, 16.7 along a and 26.0 along c, with a harmonic mean of 16.8."]}, "run_times": {"this_property": ["r²SCAN single point with band energies (8 atoms, 240 k-points, bands at 72 k-points): 37 s on 4 vCPUs (AMD EPYC).", "r²SCAN single point with band energies, 4 runs (8 atoms, 240 k-points): from 16 s (bands at 189 k-points) to 20 s (bands at 320 k-points) on 16 vCPUs, summing to 71 s.", "BoltzTraP2, band interpolation and Boltzmann transport, 3 runs (8 atoms, 8 bands): from 4 s (72 irreducible k-points) to 7 s (448 irreducible k-points) on 4 vCPUs (AMD EPYC), summing to 16 s.", "Together these used 22 vCPU-minutes."]}}